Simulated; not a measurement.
{"formula": "SrNiN", "space_group": "P4_2/mmc", "property": "band gap", "method": {"name": "HSE06, without phonons or spin–orbit coupling", "program": "dft", "known_error": "In our tests on 44 magnetic insulators of 3d metals, HSE06 missed the measured gap, mostly an edge of absorption, by 0.7 eV on average, and was usually too wide."}, "notes": ["Whether the gap is direct is judged in the zone of the magnetic cell, which is 4 times as large as the crystal's primitive cell and folds its bands.", "HSE06 can open a false gap in a magnetic chalcogenide, pnictide or intermetallic compound of V, Cr, Fe, Co or Ni that is really a metal, or make a real gap far too wide: in one of our tests three times the measured one."], "caution": "The crystal's structure or ground state is in some doubt; see the notes after the results.", "values": {"band_gap_eV": 0.19, "gap_type": "indirect", "least_direct_gap_eV": 0.27, "sizes_of_the_largest_moments_within_atomic_spheres_μB": {"Ni": 0.72, "N": 0.34}}, "structure": {"cell": {"a": 3.597, "c": 7.704}, "sites": [["Sr", "2e", 0, 0, 0.25], ["Ni", "2b", 0.5, 0.5, 0], ["N", "2c", 0, 0.5, 0]], "relaxed_in": "r²SCAN", "starting_structure": "a calculated one from the Alexandria database"}, "ground_state": {"method": "r²SCAN", "program": "dft", "energy_above_hull_meV_per_atom": null, "band_gap_eV": 0.0, "magnetic_order": "antiferromagnetic"}, "notes_on_the_results": {"notes": ["The remaining notes are on the crystal's structure and ground state.", "Only some starts reach its moments, and DFT often gives such a metal moments that the real one lacks, so this one's may not be real.", "The ground state's bands, in r²SCAN, touch or overlap only slightly, and that functional can close a real gap.", "Along its straight Ni–N chains the spins run two up and two down, with 0.48 μB within each Ni atom's sphere.", "Its energy above the hull isn't given, since the listed energies of the other structures of this formula come from searches without this order's period of four Ni atoms."]}, "run_times": {"this_property": ["HSE06 single point with band energies, 4 runs (24 atoms, 54 k-points, spin-polarised): from 98 s (bands at 6 k-points) to 3.6 min (bands at 8 k-points) on 32 vCPUs (Intel Xeon), summing to 11 min.", "PBEsol+U single point (24 atoms, 8 k-points, spin-polarised): 19 s on 4 vCPUs (Intel Xeon).", "PBEsol+U single point, 2 runs (24 atoms, 8 k-points, spin-polarised): 7 to 12 s each on 16 vCPUs (Intel Xeon).", "PBEsol+U search for the lowest filling of the orbitals (24 atoms, 8 k-points, spin-polarised, light settings): 54 s on 4 vCPUs (Intel Xeon).", "HSE06 single point with band energies (24 atoms, 54 k-points, bands at 10 k-points, spin-polarised): 13 min on 32 vCPUs (Intel Xeon).", "Together these used 13 vCPU-hours."]}}